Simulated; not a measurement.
{"formula": "GaAs", "space_group": "F-43m", "property": "a dopant's or impurity's charge states, levels and formation energy", "of": {"defect": "Mg on Ga's site"}, "series": ["Guests on Ga's site in GaAs (F-43m)", "Mg on Ga's site in different crystals"], "results": {"r²SCAN": {"method": {"name": "r²SCAN supercell at one k-point, searched from several starting structures in PBEsol, corrected for its size, and set against HSE06's band edges, with the energies of the states that are stable or nearly so from a larger supercell of 128 atoms at four k-points", "program": "VASP 6.6.1 for the supercells and the alignment of the band edges, and our DFT code for the host's permittivities, gap in HSE06 and competing phases, with our own scripts for the search, the relaxations and the size correction", "known_error": "As it's run here, 23 levels of single acceptors were 0.20 eV from measured ones on average, or 48% of their mean depth, and mostly too deep. It gave no value for 1 more, which may be the harder ones. The tests of the method as it's run here weren't blind: the calculation, and our rules for which values count, were refined after results on those cases had been seen, though nothing was fitted to them. With earlier builds and no larger supercell, a blind test missed our pass mark on 15 acceptors, whose depths were 0.20 eV from measured ones on average (75% of the mean depth), and mostly too large. Formation energies were checked only for 8 interstitial 3d metals in Si, and were 0.43 eV (16%) from measured ones on average, and mostly too low.", "formation_energies": "They are VASP's, all raised by 0.02 eV, which is our DFT code's difference from it on single points at a charge of −1, each with its own elements. That is because VASP's PAW files here are lighter."}, "values": {"host_band_gap_in_HSE06_eV": 1.36, "stable_charges": [0, -1], "transition_levels": [{"charges": "0/-1", "rests_on": "a hydrogen-like model with r²SCAN's band mass", "above_valence_band_eV": 0.03, "below_conduction_band_eV": 1.33, "kind": "shallow acceptor"}], "formation_energy_with_fermi_level_at_valence_band_top_eV": {"0": 1.07, "-1": 1.1}, "formation_energy_with_fermi_level_in_mid_gap_eV": 0.42, "growth_for_these_energies": {"favours_the_defect": "most", "chemical_potentials_from_elements_at_0_K_eV": {"Mg": -1.28, "Ga": -0.85}, "in_equilibrium_with": ["solid MgAs₄ from the Materials Project", "solid Mg₃As₂ from the Materials Project"]}}, "bader_charges": {"method": "Bader's partition of r²SCAN's density in our DFT code, on VASP's structures and spins, in units of e. They are usually much smaller than formal charges.", "by_the_cell's_charge": {"−1": {"guest": 1.59, "atom_that_it_replaces": 0.77, "nearest_neighbours": [{"element": "As", "count": 4, "mean_charge": -1.05, "in_the_perfect_crystal": -0.77}]}}}, "second_code": {"method": "Our DFT code repeated the stable states in r²SCAN as single points on VASP's structures and spins, with its own PAW files and its own energies of the elements. It then searched each for a lower electronic state, with the spin free and the atoms held. The structures, the band edges, any change in a larger supercell and any hydrogen-like estimate are taken from the first calculation, so those aren't checked.", "formation_energy_from_the_elements_in_mid_gap": {"VASP_eV": -0.04, "dft_eV": -0.02}, "search_by_charge": {"−1": "It found no state more than 0.05 eV lower."}}}, "HSE06": {"method": {"name": "HSE06 supercell at one k-point, with the atoms relaxed from where r²SCAN left them after a search in PBEsol, and corrected for its size, with r²SCAN's changes of energy in a larger supercell of 128 atoms at four k-points", "program": "Our DFT code, after the semilocal runs in VASP 6.6.1, with our own scripts for the search, the relaxations and the size correction", "known_error": "As it's run here, 22 levels of single acceptors were 0.12 eV from measured ones on average, or 29% of their mean depth. It gave no value for 2 more, which may be the harder ones. The tests of the method as it's run here weren't blind: the calculation, and our rules for which values count, were refined after results on those cases had been seen, though nothing was fitted to them."}, "values": {"host_band_gap_eV": 1.36, "stable_charges": [0, -1], "transition_levels": [{"charges": "0/-1", "rests_on": "a hydrogen-like model with r²SCAN's band mass", "above_valence_band_eV": 0.03, "below_conduction_band_eV": 1.33, "kind": "shallow acceptor"}]}}, "DD-RSH-CAM": {"method": {"name": "DD-RSH-CAM supercell at one k-point, with the atoms relaxed from where r²SCAN left them after a search in PBEsol, and corrected for its size, with r²SCAN's changes of energy in a larger supercell of 128 atoms at four k-points", "program": "Our DFT code, after the semilocal runs in VASP 6.6.1, with our own scripts for the search, the relaxations and the size correction", "known_error": "As it's run here, 20 levels of single acceptors were 0.53 eV from measured ones on average, or 122% of their mean depth, and mostly too deep. We count that as a miss. It gave no value for 4 more, which may be the harder ones. The tests of the method as it's run here weren't blind: the calculation, and our rules for which values count, were refined after results on those cases had been seen, though nothing was fitted to them."}, "values": {"host_band_gap_eV": 1.57, "stable_charges": [0, -1], "transition_levels": [{"charges": "0/-1", "rests_on": "a hydrogen-like model with r²SCAN's band mass", "above_valence_band_eV": 0.03, "below_conduction_band_eV": 1.54, "kind": "shallow acceptor"}]}}}, "agreement": "The functionals r²SCAN, HSE06 and DD-RSH-CAM agree that this defect can turn negative (an acceptor level), and that it is stable at a charge of 0 and −1. A level counts here however deep it is, and needn't dope the crystal. The one level that can be compared is (0/−1): r²SCAN, HSE06 and DD-RSH-CAM make it shallow by the same hydrogen-like model, and differ by under 1% of the gap. These results aren't independent: the hybrids start from r²SCAN's structures and spins, or from each other's, and try no other charge, and r²SCAN takes HSE06's band edges.", "formation_energy_from_the_elements_in_mid_gap": {"about": "The guest comes from its element at 0 K, and any atom that it replaces returns to its own, so no compound limits their chemical potentials. The Fermi level is in the middle of HSE06's gap, and each method has its own lowest charge there. The elements have r²SCAN's structures and magnetic orders in each method, but for weak moments and moves worth under 0.05 eV, and any change that r²SCAN found in a larger supercell is added in each. Unless it's noted otherwise, the r²SCAN and rev-vdW-DF2 values are VASP's, shifted by our DFT code's difference from it on single points in r²SCAN. The HSE06 value comes from the same code and supercells as its levels, with no dispersion forces. The rev-vdW-DF2 value comes from single points in VASP on r²SCAN's structures and spins, at each charge within 0.5 eV of the lowest in r²SCAN. HSE06's and rev-vdW-DF2's formation energies haven't been checked against measurements.", "r²SCAN": {"program": "VASP, shifted towards our DFT code", "charge": -1, "energy_eV": -0.02}, "HSE06": {"program": "our DFT code", "charge": -1, "energy_eV": 0.17, "by_charge_with_fermi_level_at_valence_band_top_eV": {"−1": 0.85}}, "rev-vdW-DF2": {"program": "VASP, shifted towards our DFT code", "charge": -1, "energy_eV": 0.03}, "agreement": {"on_the_sign": "too near zero to tell", "spread_eV": 0.19}}, "explaining_quantities": {"about": "These are for the first supercell, and the charges that came out stable, except those whose energy is only an estimate. Each functional relaxes from the last one's structure, and stops once it's predicted to gain under 8 meV more (16 in r²SCAN, after its first step), so distances may be a few hundredths of an Å off its own minimum, or still the last one's. One k-point can split bonds that should be equal, by as much as 6% for a soft centre in a narrow gap, and so a splitting of that size doesn't show a real distortion. A guest's move off its site may be false too. Orbitals are Kohn–Sham ones at the supercell's one k-point, which misses the band edges, and count from that functional's own valence-band top with no correction for the cell's charge, so they aren't transition levels. The nearest atoms needn't all be bonded.", "host_band_edges_on_r²SCAN's_structure_with_the_mean_potentials_aligned": {"r²SCAN": {"valence_band_top_eV": 0.0, "conduction_band_bottom_eV": 0.93}, "HSE06": {"valence_band_top_eV": -0.17, "conduction_band_bottom_eV": 1.19}}, "host_static_permittivity_in_r²SCAN_principal_values": [13.6, 13.6, 13.6], "r²SCAN": {"moments_and_shares": "within VASP's atomic spheres", "nearest_atoms_of_the_replaced_atom_Å": {"As": [2.45, 2.45, 2.45, 2.45]}, "by_charge": {"-1": {"no_atom_moved_in_this_functional": true, "nearest_atoms_Å": {"As": [2.51, 2.51, 2.51, 2.51]}, "guest_off_its_site_Å": 0.03, "largest_move_of_a_host_atom_Å": 0.07, "the_cell's_moment_μB": 0, "highest_filled_orbital": {"eV": -0.04, "percent_on_the_guest": 1}, "lowest_empty_orbital": {"eV": 1.9, "percent_on_the_guest": 0}}}}, "HSE06": {"moments_and_shares": "Hirshfeld's and Voronoi's, in our DFT code", "nearest_atoms_of_the_replaced_atom_Å": {"As": [2.45, 2.45, 2.45, 2.45]}, "by_charge": {"-1": {"no_atom_moved_in_this_functional": true, "nearest_atoms_Å": {"As": [2.51, 2.51, 2.51, 2.51]}, "guest_off_its_site_Å": 0.03, "largest_move_of_a_host_atom_Å": 0.07, "the_cell's_moment_μB": 0, "highest_filled_orbital": {"eV": -0.11, "percent_on_the_guest": 2}, "lowest_empty_orbital": {"eV": 2.35, "percent_on_the_guest": 0}}}}, "DD-RSH-CAM": {"moments_and_shares": "Hirshfeld's and Voronoi's, in our DFT code", "nearest_atoms_of_the_replaced_atom_Å": {"As": [2.45, 2.45, 2.45, 2.45]}, "by_charge": {"-1": {"no_atom_moved_in_this_functional": true, "nearest_atoms_Å": {"As": [2.51, 2.51, 2.51, 2.51]}, "guest_off_its_site_Å": 0.03, "largest_move_of_a_host_atom_Å": 0.07, "the_cell's_moment_μB": 0, "highest_filled_orbital": {"eV": -0.08, "percent_on_the_guest": 2}, "lowest_empty_orbital": {"eV": 2.41, "percent_on_the_guest": 0}}}}}, "structure": {"host": {"relaxed_in": "r²SCAN", "relaxed_by": "our DFT code", "cell": {"a": 5.668}, "sites": [["Ga", "4a", 0, 0, 0], ["As", "4c", 0.25, 0.25, 0.25]], "starting_structure": "a measured one from the Crystallography Open Database"}, "defect_in_r²SCAN": {"supercell_vectors_Å": [[-8.502, 0.0, 8.502], [0.0, 8.502, 8.502], [-8.502, 8.502, 0.0]], "the_16_nearest_atoms_from_the_guest_by_charge_Å": {"-1": [["As", -1.46, -1.42, 1.45], ["As", 1.46, -1.42, -1.47], ["As", 1.44, 1.48, 1.43], ["As", -1.44, 1.47, -1.44], ["Ga", -0.03, -2.81, 2.83], ["Ga", 2.83, -2.81, -0.04], ["Ga", 2.83, 0.06, 2.82], ["Ga", 0.03, -2.81, -2.84], ["Ga", -2.84, -2.81, 0.02], ["Ga", -2.83, 0.06, -2.83], ["Ga", -2.84, 0.0, 2.83], ["Ga", 0.02, 2.86, 2.83], ["Ga", 2.84, 0.0, -2.85], ["Ga", 2.83, 2.86, 0.01], ["Ga", -2.83, 2.86, -0.03], ["Ga", -0.03, 2.85, -2.84]]}}}, "notes": {"on all the methods": ["Charges from +1 to −1 were calculated, in a supercell of 54 atoms whose images lie 12.0 Å apart. There, at one mean-value k-point, away from Γ, VASP relaxed twelve defect structures with PBEsol, and then, with r²SCAN, the best at each charge that the defect held. A relaxation stops, often at its first step in the second functional, once it is predicted to gain under 4 meV more in the first or 8 meV in the second (16 after its first step), and that gain is counted. One that runs out of steps may have up to 50 meV left. The size correction (after Kumagai and Oba) uses a static permittivity of 13.6. Of the structures in PBEsol, 4 began from random distortions, at a charge of −1. Where PBEsol left other forms near the best there, the lowest few were relaxed in r²SCAN too. That stage found no clearly lower state that is counted.", "At a charge of −1, it has 4 As at 2.51 Å, where Ga had 4 As at 2.45 Å.", "Only the nearest neighbours are listed, so longer bonds may be left out.", "Every value leaves out spin–orbit coupling, which in r²SCAN narrows the host's gap by 0.11 eV (11%).", "The host was relaxed with its symmetry kept. On a coarser k-mesh that both codes took, VASP's gap with the supercell's PAW files differs from our DFT code's in HSE06 by −0.016 eV (−1.2%), and in DD-RSH-CAM by −0.075 eV (−4.7%). The conduction-band bottom is set by our DFT code's gap, so depths below it from VASP's cells would change by as much against VASP's own.", "DD-RSH-CAM's share of exact exchange comes from the electronic permittivity in r²SCAN, and wasn't made self-consistent. Fitted to the screening in the random-phase approximation on r²SCAN's bands, its inverse range is 1.20 Å⁻¹.", "The search can still miss a lower structure. In 91 settled defects of a random sample, twelve further random starting structures at each charge that they held lowered the least energy at some Fermi level by over 0.1 eV in 11, in r²SCAN's first supercell. The median of those falls was 0.4 eV (17% of the gap), and the largest 1.9 eV. Counting unstable charges too, 27 of 424 states fell by over 0.1 eV. This record's values include no such further random structures.", "To scale any error here, 0.1 eV is 7.4% of this crystal's gap in HSE06. The tests and other runs of ours that the methods' notes cite mostly used earlier builds of the programs."], "on r²SCAN": ["Aligned by the mean electrostatic potential, HSE06's valence-band top lies 0.17 eV below r²SCAN's, and its conduction-band bottom 0.25 eV above r²SCAN's, whose gap is 0.93 eV with the supercell's settings. Unless it is said below, a deep level stays put while those edges move, so its depth changes by that edge's shift.", "With r²SCAN, VASP also relaxed the states that are stable or nearly so in a larger supercell, of 128 atoms whose images lie 16.0 Å apart, and corrected them likewise. That changed their energies by −0.04 eV at −1. In that cell they and the perfect crystal were last relaxed with four k-points in place of one, which by itself changed their energies by up to 0.01 eV. The results include those changes, while the structures are the first cell's. Any other charge takes the change of the nearest one that was repeated. Counting from the valence-band top, the first cell alone gave (0/−1) shallow, about 0.03 eV from the valence-band top by a hydrogen-like model.", "The level (0/−1) is shallow: no deeper state of its hole was found by a search that began in PBEsol, and a hydrogen-like model with a calculated band mass of 0.41 free-electron masses binds it by roughly 0.03 eV.", "With the Fermi level less than 0.26 eV below the conduction-band bottom its energy is below zero, so it would form until it had pushed the Fermi level back.", "The chemical potentials rest on energies at 0 K in r²SCAN, by our DFT code, of the elements, the host and any competing phases, each relaxed within its symmetry and searched for lower magnetic states in small cells. Those phases were picked from lists of known and predicted crystals by earlier calculations and learned potentials' estimates, so one may have been missed. Unmeasured cells that seem to be only the host with a little of the guest weren't counted."], "on HSE06": ["Our DFT code then relaxed the perfect cell and two of the defect's structures in HSE06, on the same lattice. The perfect cell's atoms hardly moved. The valence-band top is the perfect cell's highest level, moved by HSE06's step from its k-point to the true top, and the gap of 1.4 eV is HSE06's by our DFT code.", "At each structure's end our DFT code searched for a lower electronic state, with the net spin free. The atoms were held in that search, so it can miss a state that is lower only once they have moved. For the states that count it found none more than 0.03 eV lower.", "With r²SCAN, VASP also relaxed the states that are stable or nearly so in a larger supercell, of 128 atoms whose images lie 16.0 Å apart, and corrected them likewise. That changed their energies by −0.04 eV at −1. In that cell they and the perfect crystal were last relaxed with four k-points in place of one, which by itself changed their energies by up to 0.01 eV. HSE06 wasn't run in that cell, and its energies at those charges are given the same changes. Any other charge takes the change of the nearest one that was repeated.", "As the Fermi level rises through the gap, the defect's charge goes from 0 to −1. (0/−1) is shallow: no deeper state of its hole was found, and a hydrogen-like model with a calculated band mass of 0.41 free-electron masses binds it by roughly 0.03 eV. No positive state was found to be stable in the gap.", "Counting from the valence-band top, the study from r²SCAN's energies, in the same gap, has (0/−1) shallow, about 0.03 eV from the valence-band top by a hydrogen-like model.", "In HSE06 some of the charge is in a band at a charge of 0, so that state is left out.", "The defect's own relaxation in HSE06 gained 0.00 eV at −1.", "These further numbers aren't settled. A state at a charge of 0 isn't counted, since some of the charge is in a band. If it is counted, then by HSE06's own states, at 0 and −1, (0/−1) lies 0.12 eV above the valence-band top. The energy of so spread a hole depends on the cell. At its one k-point, the perfect crystal's highest filled level lies 0.19 eV below the valence-band top, and the hole gains up to 0.11 eV by exchange with itself.", "A shallow level's depth isn't the hybrid's own, since the model takes the mass and permittivity that the study in r²SCAN used."], "on DD-RSH-CAM": ["Our DFT code then relaxed the perfect cell and two of the defect's structures in DD-RSH-CAM, on the same lattice. The perfect cell's atoms hardly moved. The valence-band top is the perfect cell's highest level, moved by DD-RSH-CAM's step from its k-point to the true top, and the gap of 1.6 eV is DD-RSH-CAM's by our DFT code. DD-RSH-CAM's share of exact exchange falls from 100% at short range to 9% at long range, which is the inverse of the crystal's electronic permittivity, and is half way between at 0.4 Å.", "At each structure's end our DFT code searched for a lower electronic state, with the net spin free. The atoms were held in that search, so it can miss a state that is lower only once they have moved. For the states that count it found none more than 0.03 eV lower.", "With r²SCAN, VASP also relaxed the states that are stable or nearly so in a larger supercell, of 128 atoms whose images lie 16.0 Å apart, and corrected them likewise. That changed their energies by −0.04 eV at −1. In that cell they and the perfect crystal were last relaxed with four k-points in place of one, which by itself changed their energies by up to 0.01 eV. DD-RSH-CAM wasn't run in that cell, and its energies at those charges are given the same changes. Any other charge takes the change of the nearest one that was repeated.", "As the Fermi level rises through the gap, the defect's charge goes from 0 to −1. (0/−1) is shallow: no deeper state of its hole was found, and a hydrogen-like model with a calculated band mass of 0.41 free-electron masses binds it by roughly 0.03 eV. No positive state was found to be stable in the gap.", "Counting from the valence-band top, the study from r²SCAN's energies, in HSE06's gap of 1.4 eV, has (0/−1) shallow, about 0.03 eV from the valence-band top by a hydrogen-like model.", "In DD-RSH-CAM some of the charge is in a band at a charge of 0, so that state is left out.", "The defect's own relaxation in DD-RSH-CAM gained 0.00 eV at −1.", "These further numbers aren't settled. A state at a charge of 0 isn't counted, since some of the charge is in a band. If it is counted, then by DD-RSH-CAM's own states, at 0 and −1, (0/−1) lies 0.19 eV above the valence-band top. The energy of so spread a hole depends on the cell. At its one k-point, the perfect crystal's highest filled level lies 0.17 eV below the valence-band top, and the hole gains up to 0.15 eV by exchange with itself.", "A shallow level's depth isn't the hybrid's own, since the model takes the mass and permittivity that the study in r²SCAN used."]}, "run_times": ["HSE06 single point, with a search for lower states, in our DFT code (54 atoms): 153 s on 8 vCPUs (AMD EPYC).", "HSE06 relaxation, with a search for lower states, in our DFT code (54 atoms): 97 s on 8 vCPUs (AMD EPYC).", "HSE06 band edges of the host in our DFT code (2 atoms): 4 s on 16 vCPUs (AMD EPYC).", "HSE06 relaxation, with a search for lower states, in our DFT code, 2 runs (54 atoms): 11 to 21 s each on one H200.", "DD-RSH-CAM single point, with a search for lower states, in our DFT code (54 atoms): 197 s on 8 vCPUs (AMD EPYC).", "DD-RSH-CAM relaxation, with a search for lower states, in our DFT code (54 atoms): 93 s on 8 vCPUs (AMD EPYC).", "DD-RSH-CAM band edges of the host in our DFT code (2 atoms): 6 s on 16 vCPUs (AMD EPYC).", "DD-RSH-CAM relaxation, with a search for lower states, in our DFT code, 2 runs (54 atoms): 21 to 22 s each on one H200.", "HSE06 single point of a reference in our DFT code, 2 runs (2 to 4 atoms): 17 to 23 s each on 8 vCPUs (AMD EPYC).", "r²SCAN single point, with a search for lower states, in our DFT code, 2 runs (54 atoms): 32 to 106 s each on 8 vCPUs (AMD EPYC, Intel Xeon).", "r²SCAN single point of a reference in our DFT code, 2 runs (2 to 4 atoms): 4 s each on 8 vCPUs (AMD EPYC)."]}